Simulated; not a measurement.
{"material": "amorphous In₆₀Sn₄₀ oxide", "nominal_atomic_percent": {"In": 22.22, "O": 62.96, "Sn": 14.81}, "how_its_cells_were_made": "The learned potential PET-MAD-S 1.6 cooled 6 melts of about 99 atoms (starting temperature 3400 to 4000 K) at 76 to 250 K/ps, with its pressure corrected to DFT's, to 45% of their starting temperature, and then to 300 K in a few ps. VASP, in r²SCAN+rVV10 without spin, then relaxed each glass's atoms and volume at 0 K. Springs kept the hot anions from pairing. So fast a quench leaves more disorder than a real glass has, and the composition may really crystallise or unmix.", "cell": "Number 3 of 6. One cell's values scatter about the glass's.", "atoms_in_the_cell": {"In": 22, "O": 61, "Sn": 14}, "structure": {"method": "A learned potential's quench, last relaxed in r²SCAN+rVV10 by our DFT code.", "cubic_cell_side_angstrom": 10.759, "positions_angstrom": {"In": [[2.33, 3.23, 3.3], [1.69, 7.72, 4.62], [1.5, 9.77, 8.6], [7.67, 10.49, 2.58], [7.22, 2.24, 10.56], [1.52, 2.72, 9.92], [9.59, 4.96, 9.7], [8.79, 2.53, 4.81], [4.32, 4.25, 0.63], [9.32, 7.42, 7.97], [5.46, 2.39, 3.14], [3.9, 4.55, 5.99], [7.46, 5.1, 1.89], [9.39, 5.74, 4.34], [0.65, 0.1, 3.19], [2.2, 1.64, 6.22], [3.92, 10.47, 3.82], [4.02, 0.49, 0.81], [9.02, 8.06, 1.03], [4.07, 9.19, 6.82], [1.08, 5.67, 1.57], [2.6, 6.26, 9.06]], "O": [[3.07, 5.09, 2.18], [8.55, 1.28, 1.12], [5.94, 3.06, 9.07], [10.72, 8.92, 7.43], [3.81, 2.69, 7.17], [4.77, 4.2, 4.03], [2.93, 4.28, 9.93], [0.25, 9.35, 4.57], [4.07, 7.88, 2.22], [3.03, 0.16, 7.59], [5.68, 5.98, 1.42], [8.5, 3.96, 3.25], [6.11, 3.33, 1.33], [7.24, 1.37, 3.86], [2.48, 5.43, 7.24], [0.45, 6.21, 5.19], [4.69, 1.4, 4.91], [8.07, 9.12, 7.34], [0.97, 9.55, 10.64], [5.41, 0.24, 2.35], [7.64, 5.75, 8.52], [0.78, 3.03, 7.85], [9.7, 4.09, 5.8], [1.2, 7.56, 2.54], [8.85, 3.45, 8.36], [2.0, 3.64, 5.34], [0.21, 0.79, 6.44], [5.51, 5.16, 7.17], [7.04, 8.69, 1.57], [5.81, 0.16, 7.54], [3.9, 9.24, 0.04], [3.43, 6.46, 4.87], [8.51, 6.93, 5.88], [8.24, 9.46, 4.48], [5.82, 0.56, 10.12], [9.36, 6.97, 10.11], [0.46, 4.13, 2.83], [6.4, 6.71, 3.95], [2.47, 10.26, 2.18], [8.51, 0.84, 6.24], [6.92, 2.84, 6.03], [2.18, 1.23, 4.13], [6.38, 8.37, 9.57], [8.52, 3.91, 0.46], [8.79, 9.6, 10.2], [3.18, 1.45, 9.96], [8.26, 1.1, 8.97], [9.8, 9.84, 1.96], [0.53, 1.6, 1.04], [5.63, 7.84, 6.84], [10.06, 1.66, 3.44], [9.15, 6.37, 2.29], [4.64, 6.46, 9.92], [2.85, 8.21, 8.21], [0.3, 4.14, 0.19], [2.92, 9.28, 5.13], [0.24, 0.89, 9.24], [5.69, 9.71, 5.1], [1.79, 6.9, 0.05], [10.69, 5.82, 8.12], [3.64, 2.41, 1.85]], "Sn": [[9.9, 2.94, 1.82], [6.45, 0.79, 5.69], [9.84, 1.77, 7.82], [7.04, 3.97, 7.63], [10.14, 0.12, 0.18], [2.28, 8.53, 1.12], [4.58, 1.51, 8.54], [7.25, 10.12, 8.97], [4.55, 6.17, 3.29], [5.39, 7.97, 0.63], [9.7, 9.88, 5.95], [0.72, 4.74, 6.59], [6.96, 8.08, 5.28], [5.9, 6.73, 8.42]]}}, "density": {"method": "The volume that VASP's r²SCAN+rVV10 gave after the learned potential's quench.", "known_error": "It was 4% from the measured density (root mean square) in 45 oxide glasses and dense films.", "g_per_cm3": 6.89}, "thermal_conductivity": {"method": "Calculated by the harmonic theory of Allen and Feldman, in r²SCAN+rVV10 without spin, by our plane-wave PAW DFT code. That relaxed the cell's atoms again at its volume, to 0.003 eV/Å, and found its force constants by perturbation theory, at 500 eV and Γ. They were interpolated to 4×4×4 wavevectors, with the long-ranged forces of the Born charges. A mode's diffusivity sums its couplings to the others by the heat flux, and we gave that sum's delta function a Gaussian's standard deviation of 1.1 meV, which is four spacings of the lower half of the modes. The modes have Bose–Einstein statistics, and the structure is frozen at every temperature. Anharmonicity, the long free paths of sound waves, any electrons' heat and a film's interfaces are left out.", "known_error": "It usually reads low, and it failed its check on films. For about 55 bulk oxide glasses at room temperature, it gave a median 0.8 of the measured value, and 0.65 to 1.1 for eight in ten. About a quarter of those were measured as diffusivities, which we multiplied by our own heat capacities. For 19 oxide and nitride films the median was 0.8 too, but that range was 0.5 to 1.6, and it predicted the changes between one laboratory's films no better than assuming none. In–Zn and In–Ga–Zn oxides read 0.45 to 0.75, and no oxide of Hf or Zr could be checked. Other temperatures are nearly unchecked, and the cold values can be much lower still, as Si₃N₄'s was at 100 K.", "at_300_k_w_per_m_k": 0.865, "along_x_y_and_z_at_300_k_w_per_m_k": [0.845, 0.909, 0.842], "by_temperature_w_per_m_k": {"100 K": 0.479, "150 K": 0.634, "200 K": 0.741, "250 K": 0.814, "300 K": 0.865, "400 K": 0.927, "500 K": 0.96, "600 K": 0.98}}, "dielectric_response": {"method": "Perturbation theory in r²SCAN+rVV10 by our DFT code, on a shifted 2×2×2 mesh, with the ions' part from the harmonic modes at Γ. One soft mode can dominate that part in a cell.", "known_error": "These weren't themselves checked against measurements. In 356 oxide cells both constants were a median 2% above those of a method in VASP, whose static constant erred by about 25% against measured oxides. That one was 1.6 to 1.8 times too high for five of nine films with much La or Zr, and only 0.4 to 0.6 of the four highest measured constants, those of Nb₂O₅, SrTa₂O₆, LaLuO₃ and a bismuth borate.", "electronic_dielectric_constant": 4.46, "static_dielectric_constant": 15.9, "mean_born_charges_e": {"In": 3.35, "O": -2.13, "Sn": 4.04}}, "notes_on_the_results": {"remarks": ["2 of the 6 melts showed Bragg peaks at first, and ended amorphous only when cooled again, faster."]}, "run_times": ["r²SCAN+rVV10 relaxation, perturbation theory with a field and Allen–Feldman sums in our DFT code (97 atoms): 689 s on 16 vCPUs (AMD EPYC)."]}